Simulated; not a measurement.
{"formula": "VCrIr2", "space_group": "P4/mmm", "property": "Mössbauer parameters", "of": {"nucleus": "193Ir"}, "method": {"name": "r²SCAN", "program": "dft", "known_error": "These runs use the DFT code's usual PAW data, as the ground state did."}, "notes": ["The hyperfine field rests on the calculated magnetic order, leaves out its orbital and dipolar parts, which can be as large, and isn't given as a value. It has hardly been tested at this nucleus, and may be several times off.", "Spin–orbit coupling is left out, which can move the gradients at and beside Ir. In our tests it moved some heavy elements' by next to nothing, and Bi's in Bi₂Se₃ by over half.", "The gradients are those of the magnetic state, whose order, uneven filling of the orbitals or slight distortion can give a site a gradient or an asymmetry that the structure's symmetry forbids.", "The remaining notes are on the crystal's structure and ground state.", "r²SCAN puts the magnetic metals Cr, Fe and Co too low in energy beside many of their compounds, so one that has been made can seem unstable, most of all where that element is among its competing phases.", "r²SCAN can give a metal moments that are too large, or that the real one lacks, and can choose the wrong order."], "values": {"sites": {"Ir": {"isomer_shift_mm_per_s": 1.22, "quadrupole_splitting_mm_per_s": 1.75, "Vzz_1e21_V_per_m2": 11.3, "asymmetry": 0.12, "Vzz_axis": "along c", "contact_hyperfine_field_T": null}}}, "structure": {"cell": {"a": 3.884, "c": 3.609}, "sites": [["V", "1a", 0, 0, 0], ["Cr", "1c", 0.5, 0.5, 0], ["Ir", "2e", 0, 0.5, 0.5]], "relaxed_in": "r²SCAN", "starting_structure": "a calculated one from the Alexandria database"}, "ground_state": {"method": "r²SCAN", "program": "dft", "energy_above_hull_meV_per_atom": 18, "magnetic_order": "antiferromagnetic"}, "notes_on_the_results": {"notes": ["The parameters are for atoms at rest. Velocities are for the γ ray of 73 keV. The splitting has the sign of eQVzz, for the ground level's tabulated quadrupole moment Q of +751 mb (Stone, IAEA, INDC(NDS)-0833, 2021).", "At Ir the calculation gives a contact hyperfine field of zero.", "By Löwdin's projections in the DFT code, Ir's d orbitals hold 7.95 electrons, and dxy + dx²−y² − (dxz + dyz)/2 − dz² is −0.04, with z along the axis of Vzz. These counts move charge from anions to cations, so they compare only between sites with like neighbours, and to about 0.03 electron. A positive imbalance makes Vzz more positive, but uneven p orbitals, which aren't counted, often outweigh it.", "The isomer shift is against Ir metal, from the density at the nucleus by a straight line that is fitted to the measured shifts of 7 sites. So few sites make the known error itself unsure, and five of them are complex ions, which we calculated in salts of our own choice."]}, "run_times": {"this_property": ["r²SCAN single point with electric field gradients (8 atoms, 16×16×16 k-mesh, spin-polarised): 49 s on 16 vCPUs (Intel Xeon).", "r²SCAN single point with electric field gradients on a coarser k-mesh as a check (8 atoms, 12×12×12 k-mesh, spin-polarised): 62 s on 4 vCPUs (Intel Xeon).", "r²SCAN single point (8 atoms, 10×10×10 k-mesh, spin-polarised): 42 s on 4 vCPUs (AMD EPYC).", "Together these used 20 vCPU-minutes."]}}